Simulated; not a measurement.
{"material": "amorphous Ge₃₇Sn₁₃Te₂₉Se₂₁", "nominal_atomic_percent": {"Ge": 37.0, "Se": 21.0, "Sn": 13.0, "Te": 29.0}, "how_its_cells_were_made": "A learned potential (a NEP) cooled 6 melts of about 100 atoms (starting temperature 1200 K) at 0.7 to 2.1 K/ps, under 0.3 GPa, and another, PET-MAD, annealed them. VASP, in r²SCAN+rVV10 without spin, then relaxed each glass's atoms and volume at 0 K. The melts were cooled under a load, which was chosen to bring six trial glasses near their measured densities. So fast a quench leaves more disorder than a real glass has, and the composition may really crystallise or unmix.", "cells": 6, "density": {"method": "The volume that VASP's r²SCAN+rVV10 gave after the learned potential's quench.", "known_error": "It was about 4% under the measured density in 32 chalcogenide glasses and films.", "g_per_cm3": 5.42}, "thermal_conductivity": {"method": "Calculated by the harmonic theory of Allen and Feldman, in r²SCAN+rVV10 without spin, by our plane-wave PAW DFT code. That relaxed each cell's atoms again at its volume, to 0.003 eV/Å, and found its force constants by perturbation theory, at 300 eV and Γ. They were interpolated to 4×4×4 wavevectors. The long-ranged forces of the Born charges are left out in every cell, where the filled and empty levels at that k-point, which may be a defect's, lie within 0.5 eV, and the levels there are smeared by 0.05 eV. A mode's diffusivity sums its couplings to the others by the heat flux, and we gave that sum's delta function a Gaussian's standard deviation of 0.34 meV, which is four spacings of the lower half of the modes. The modes have Bose–Einstein statistics, and the structure is frozen at every temperature. Anharmonicity, the long free paths of sound waves, any electrons' heat and a film's interfaces are left out.", "known_error": "It usually reads low, and it failed its check on changes. For about 35 chalcogenide glasses and films at room temperature, it gave a median of about 0.75 of the measured value, and 0.6 to 1.15 for eight in ten. Most bulk selenides read about 0.7, as did Ge₂Sb₂Te₅, the best-measured film, while one laboratory's films and two Te-rich glasses mostly read high. It followed the changes among bulk Ge–Ga–Se glasses, but among like tellurides it did worse than assuming none. Other temperatures are unchecked, and many such glasses soften or crystallise below 600 K.", "numerical_tests": "In tests on about ten chalcogenide cells, another k-point moved the value at 300 K by up to 4%, and the recommended 500 eV by about 1% at most. Leaving out the Born charges' forces lowered it by 2 to 6%. VASP's force constants, with our own sum, gave 7% more in one cell. Twice the atoms moved GeSe₂'s by −1 ± 3%.", "at_300_k_w_per_m_k": 0.172, "its_standard_error_over_the_cells": 0.002, "by_cell_at_300_k_w_per_m_k": {"1": 0.175, "2": 0.173, "3": 0.177, "4": 0.177, "5": 0.161, "6": 0.169}, "thermal_diffusivity_at_300_k_mm2_per_s": 0.126, "by_temperature_w_per_m_k": {"100 K": 0.158, "150 K": 0.166, "200 K": 0.17, "250 K": 0.171, "300 K": 0.172, "400 K": 0.173, "500 K": 0.173, "600 K": 0.174}}, "minimum_thermal_conductivity": {"method": "Cahill and Pohl's formula, for comparison, with the speeds of sound from Voigt's averages of VASP's r²SCAN+rVV10 elastic constants. For those a learned potential proposed how the ions follow a strain.", "known_error": "It reads high. For about 35 chalcogenides, the value at 300 K was a median 1.3 times the measured one, and 1.1 to 2.1 for eight in ten. Such cells' Young's moduli average about 14% under the measured ones, so the speeds are probably a little low.", "longitudinal_and_transverse_speeds_km_per_s": [2.67, 1.47], "at_300_k_w_per_m_k": 0.32, "at_high_temperature_w_per_m_k": 0.33}, "thermodynamics": {"method": "Our harmonic sums over the same r²SCAN+rVV10 modes of our DFT code, at constant volume.", "known_error": "They weren't checked against measurements. They leave out anharmonicity, expansion, the glass transition and the configurational entropy.", "heat_capacity_j_per_g_k": {"100 K": 0.2, "150 K": 0.229, "200 K": 0.241, "250 K": 0.248, "300 K": 0.251, "400 K": 0.255, "500 K": 0.257, "600 K": 0.258}, "vibrational_entropy_at_300_k_j_per_k_and_mole_of_atoms": 44.7, "zero_point_energy_mev_per_atom": 21.9}, "vibrations": {"method": "Our sums over the same harmonic r²SCAN+rVV10 modes and Allen–Feldman diffusivities of our DFT code, with the cells pooled. A participation ratio is 1 where all atoms share a mode's energy equally.", "known_error": "They weren't checked against measurements. In four cells of various glasses, VASP's wavenumbers agreed within about 5 cm⁻¹ (root mean square). So small a cell describes the lowest band poorly, and overstates a localised mode's participation ratio.", "columns": ["per cent of the modes", "their mean diffusivity in mm²/s", "per cent of the conductivity at 300 K", "their mean participation ratio at Γ"], "by_wavenumber_per_cm": {"0 to 20": [1.8, 0.599, 8.9, 0.31], "20 to 40": [9.3, 0.303, 23.1, 0.43], "40 to 60": [13.4, 0.22, 24.0, 0.46], "60 to 80": [13.5, 0.164, 18.0, 0.48], "80 to 100": [10.6, 0.117, 10.0, 0.4], "100 to 120": [8.5, 0.079, 5.4, 0.29], "120 to 140": [7.4, 0.057, 3.4, 0.23], "140 to 160": [7.3, 0.048, 2.8, 0.22], "160 to 180": [6.9, 0.034, 1.8, 0.19], "180 to 200": [6.1, 0.028, 1.3, 0.14], "200 to 220": [5.1, 0.018, 0.7, 0.1], "220 to 240": [4.5, 0.014, 0.5, 0.09], "240 to 260": [3.3, 0.009, 0.2, 0.07], "260 to 280": [1.8, 0.003, 0.0, 0.05], "280 to 300": [0.5, 0.001, 0.0, 0.03]}}, "notes_on_the_results": {"remarks": ["1 of the 6 melts showed Bragg peaks at first, and ended amorphous only when cooled again, faster."]}, "run_times": ["r²SCAN+rVV10 relaxation, perturbation theory and Allen–Feldman sums in our DFT code, 6 runs (100 atoms): 905 to 1,150 s each on 16 vCPUs (AMD EPYC)."]}